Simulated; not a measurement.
{"film": "amorphous In–Ga–Zn oxide (In:Ga:Zn = 1:1:4)", "defect": "one N in place of an O", "series": "N atoms in place of O in amorphous In–Ga–Zn oxide (In:Ga:Zn = 1:1:4), from site to site", "method": "Plane-wave PAW DFT in our DFT code, at the one k-point (¼, ¼, ¼) and at the film's own fixed lattice. r²SCAN found the structures, with the middle of a smooth cutoff at 330 eV in the searches and then at 540 eV. HSE06, DD-PBE0 and HISS are single points at those structures, at 510 eV. DD-PBE0 has 1/ε∞ = 0.272 of exact exchange, by the film's calculated ε∞, and HISS is a double range-separated hybrid. An even number of electrons was relaxed without spin, and then tested for a lower magnetic state in r²SCAN, but not in the hybrids. \"HSE06, relaxed\" is no single point, but has each structure converged again in HSE06. At each charge DFT relaxed starting structures about the site. Where a first round of those gave a form of the wanted sort, with an even number of electrons, a learned potential proposed more. The lowest form of that sort was taken, which needn't be the lowest in the cell. Where hops were searched, it then settled, step by step, into any lower minimum that it reaches with its charge kept, either over less than 0.2 eV or, if that minimum is no hop away, by a way no higher than its lowest hop. The film wasn't annealed about it. At −1 it's the ion N³⁻ at the chosen O's site, or within 2.5 Å of it. At 0 that N has one hole, and at +1 it's bonded to a neighbouring O, wherever the two then lie. A lone N with two holes, or one that is bonded to several O, wasn't searched. A single hole counts as trapped if two atoms have at least 0.45 of its spin in r²SCAN, by Hirshfeld's moments. r²SCAN tends to spread a hole, and to distort the film too little about it. It may find none where a hybrid would, and the hybrids' single points may bind one too weakly. That, or a missed form, would make the correlation energy U too low. A formation energy has the Fermi level at the same method's conduction edge, counts N from ½N₂ and O from ½O₂ at rest, and has Kumagai and Oba's correction for a charge's images. A level (q/q′) is the Fermi level at which those charges' lowest forms tie. Unless they say otherwise, levels are counted from the same method's conduction edge in the perfect cell, with its atoms at rest, so a positive one is in the band. The valence edge is that cell's highest filled level, and a level under it means that the holes would rather be in the band. Two charges' forms may lie at different places, and what is calculated from both then includes the energy of that move. The edges are from a 2×2×2 mesh through Γ. Electrons that spread over more than a quarter of the atoms are the band's, and give no value. Atoms' charges and spins, lengths and harmonic wavenumbers are r²SCAN's, the last with all but the defect's own atoms held. A free energy adds the ideal gases, those atoms' modes and an O₂'s spin states, less the chosen O's three modes for each O of the film that those atoms include or replace, and no other change in the film's vibrations or edges. To see whether the glass itself had relaxed, each of r²SCAN's forms was undone and relaxed, which can miss a gain. A form one hop away wasn't, and may include one. It's the end of a hop that was recorded, and others may end lower. In, Ga and Zn count as bonded to O, F or N within 2.65, 2.35 and 2.5 Å, and to Cl within 0.35 more. Two anions are bonded within 2.1 Å, or 2.3 with Cl. A metal's count of O leaves out an added O₂. Its bond to O is broken or made if it passes that length by 0.15 Å on both sides. Coordinates are in Å from the middle of the defect's anions, or from the O that has most of a lone hole, as are a form's distances to the chosen site and to other forms. The film's change leaves out any atom that is added or taken out, with its bonds.", "film's_making": "The film is modelled by 6 cubic, periodic and stoichiometric cells of 156 atoms, with no surface and no hydrogen of their own. A learned potential cooled each from a melt, at 10 K/ps from 1,900 to 700 K, at no pressure. 2 more of this film's cells were dropped for beginning to crystallise. r²SCAN relaxed the cells to zero pressure, though a cube keeps a shear stress of about 1 GPa, and aged them: it put a vacancy (neutral, and +2) or a proton at each O, or a hydride beside each metal atom, relaxed, undid that and relaxed again, and kept any form that was over 0.04 eV lower with no O–O or metal–metal bond. A wider search can still find lower ones. A sputtered or ALD film isn't made so, and its structure may differ.", "known_errors": "At 30 sites of ten such defects in three compositions, r²SCAN's search was repeated with up to twice the starts and other random shakes. Of their 55 forms, 51 kept their energy within 0.05 eV. The other four differed by 0.3 to 0.5 eV (20 to 35% of r²SCAN's mean gap), two each way, so a search can miss a lower form. In cells four times as large, relaxed again in r²SCAN at the lower cutoff and with no new search, 55 formation energies moved by 0.13 eV, and 39 levels by 0.12 (root mean squares; both about 9% of that gap). Those of charged added O, of two holes and of two trapped electrons moved by up to 0.5. At the same structures, 16 r²SCAN levels differed in VASP by 0.04 eV, and 47 formation energies by 0.08 (root mean squares; 3 and 6% of that gap). From each method's conduction edge, 27 two-electron levels of added O, and of N, F or Cl in an O's place, lay on average 0.60 eV higher in r²SCAN than in the RPA with G₀W₀'s edge, and 0.42 higher in HSE06 (20 and 14% of G₀W₀'s gap). DD-PBE0's and HISS's differed from the RPA's by 2 and 4% of it (root mean squares).", "lab_check": "No energy or level of this defect in an amorphous film was compared with a measurement, so those and their trends with composition are unchecked. In crystals, the enthalpies of making Zn₃N₂, GaN and InN from their metals' oxides and N₂, with O₂ given off, were compared with measured ones, at 298 K and with r²SCAN's harmonic modes. HSE06's were 8% too low (0.39 eV for each N; a root mean square), which misses our bar of 0.2 eV, DD-PBE0's 8%, r²SCAN's 6% and HISS's 3%. HSE06's changes between metals were off by 22% of the measured changes, within our bar of 50%. In crystalline ZnO, the (0/−1) level's depth under the conduction edge was compared with a measured optical threshold. HSE06's was 45% too shallow (0.95 eV), which misses our bar of 0.3 eV, r²SCAN's 72%, DD-PBE0's 30% and HISS's 27%, though a threshold can overstate a level's depth. There HSE06 puts most of the neutral form's hole on N, as is observed. The level's change between oxides is unchecked. HSE06's gap of amorphous InGaZnO₄ is 21% under measured ones, and DD-PBE0's and HISS's are 8 to 9% over.", "cell": {"atoms": "In12 Ga12 Zn48 O84", "side_Å": 12.55, "film's_density_g/cm³": 5.7}, "site": "cell 5, site 98 (InZn3), an O that was chosen at random, apart from its cell's others", "that_O_in_the_perfect_film": {"its_metals_(and_how_many_O_each_has)": "Zn at 1.87 Å (4 O), Zn at 1.92 Å (4 O), Zn at 1.93 Å (4 O), In at 2.24 Å (6 O)", "Bader_charge_e": -1.29, "electron's_potential_energy_over_the_mean_at_O_eV": -0.01, "atoms_within_3.5_Å_of_it_xyz": "O 0.00 0.00 0.00; Zn -0.78 0.62 1.58; Zn -1.11 -1.09 -1.12; Zn 0.74 1.38 -1.12; In 0.99 -1.87 0.75; O -0.24 -1.24 2.42; O -0.47 -2.79 -0.48; O 2.17 2.07 -0.06; O -2.53 0.16 -1.62; O -0.68 2.09 -2.23; O 0.59 1.76 2.62; O 2.34 -1.98 -1.03; O 2.70 -0.95 1.54; O -0.26 -1.25 -3.01; O 2.10 0.68 -2.41"}, "cell's_gap_eV": {"r²SCAN": 1.16, "HSE06": 2.33, "DD-PBE0": 3.24, "HISS": 3.21, "HSE06, relaxed": 2.36}, "calculated_static_permittivity_in_the_correction": 12.2, "charges": [{"charge": "+1", "starting_structures": "33, of which 2 shared their charge with a band, or had no bond to hold it", "it_is": "N bonded to an O", "bonds": ["O–N at 1.531 Å"], "its_anions": [{"atom": "O", "its_metals_(and_how_many_O_each_has)": "Zn at 2.04 Å (4 O), In at 2.09 Å (5 O)", "Bader_charge_e": -0.89}, {"atom": "N", "its_metals_(and_how_many_O_each_has)": "Zn at 1.88 Å (3 O), Zn at 1.90 Å (3 O), Zn at 2.04 Å (3 O)", "Bader_charge_e": -0.87}], "from_the_chosen_site_Å": 1.97, "film's_change": {"furthest_move": "Zn by 0.78 Å", "move_over_0.5_Å": "2 Zn and 3 O", "bonds_broken": "3 Zn–O", "bonds_made": "1 Zn–O"}, "atoms_within_3.5_Å_xyz": "O -0.72 0.09 -0.26; N 0.72 -0.09 0.26; Zn 1.01 -1.78 -0.51; Zn 0.86 0.21 2.13; Zn -1.74 -1.46 -1.11; In -1.26 2.04 -0.81; Zn 2.28 0.93 -0.57; O 1.15 1.68 -1.97; O -0.54 -2.96 -1.32; Zn 1.15 0.15 -3.14; O 1.71 -1.67 -2.42; O -0.54 1.07 3.19", "its_own_atoms'_wavenumbers_cm⁻¹": [761, 677, 521, 481, 320, 208], "highest_filled_Kohn–Sham_level,_where_it's_over_the_valence_edge_and_lies_at_the_defect,_from_the_conduction_edge_eV": {"r²SCAN": -0.9, "HSE06": -1.98, "DD-PBE0": -2.88, "HISS": -2.84, "HSE06, relaxed": -1.9}, "formation_energy_eV": {"r²SCAN": 5.31, "HSE06": 5.46, "DD-PBE0": 5.9, "HISS": 6.1, "HSE06, relaxed": 5.47}, "of_which_the_images'_correction_in_r²SCAN_eV": 0.09, "to_add_for_a_free_energy_eV": {"against": "1 bar of N₂ and 0.2 bar of O₂", "100 °C": -0.09}}, {"charge": "0", "starting_structures": "7, of which 1 shared their charge with a band, or had no bond to hold it", "its_anions": [{"atom": "N", "its_metals_(and_how_many_O_each_has)": "Zn at 1.85 Å (3 O), Zn at 1.90 Å (3 O), Zn at 1.93 Å (3 O), In at 2.37 Å (5 O)", "Bader_charge_e": -1.21, "spin": 0.61}], "atoms_with_at_least_0.1_of_the_hole's_spin": [{"atom": "N", "its_metals_(and_how_many_O_each_has)": "Zn at 1.85 Å (3 O), Zn at 1.90 Å (3 O), Zn at 1.93 Å (3 O), In at 2.37 Å (5 O)", "Bader_charge_e": -1.21, "spin": 0.61, "is_the_defect's_own_atom": true}], "from_the_chosen_site_Å": 0.15, "film's_change": {"furthest_move": "Zn by 0.07 Å"}, "atoms_within_3.5_Å_xyz": "N 0.00 0.00 0.00; Zn -0.69 0.61 1.60; Zn 0.85 1.30 -1.09; Zn -0.98 -1.23 -1.12; In 1.08 -1.96 0.77; O -0.10 -1.33 2.46; O -2.36 0.07 -1.60; O -0.34 -2.93 -0.46; O 2.30 2.03 -0.05; O -0.55 2.04 -2.26; O 0.72 1.69 2.66; O -0.12 -1.33 -3.01; O 2.22 0.63 -2.40; O 2.78 -1.01 1.54; O 2.45 -2.05 -1.01; Zn -1.10 0.49 -3.28", "formation_energy_eV": {"r²SCAN": 4.69, "HSE06": 4.89, "DD-PBE0": 4.91, "HISS": 5.03, "HSE06, relaxed": 4.87}}, {"charge": "−1", "starting_structures": "25", "it_is": "a nitride ion", "its_anions": [{"atom": "N", "its_metals_(and_how_many_O_each_has)": "Zn at 1.83 Å (3 O), Zn at 1.88 Å (3 O), Zn at 1.88 Å (3 O), In at 2.15 Å (5 O)", "Bader_charge_e": -1.51}], "from_the_chosen_site_Å": 0.04, "film's_change": {"furthest_move": "O by 0.17 Å"}, "atoms_within_3.5_Å_xyz": "N 0.00 0.00 0.00; Zn -0.84 0.66 1.49; Zn 0.72 1.35 -1.09; Zn -1.11 -1.04 -1.11; In 0.96 -1.80 0.71; O -0.20 -1.32 2.48; O -0.49 -2.84 -0.55; O 2.18 2.20 -0.13; O -2.57 0.17 -1.73; O -0.70 2.11 -2.28; O 0.59 1.80 2.63; O 2.74 -0.96 1.49; O 2.09 0.70 -2.45; O -0.26 -1.26 -3.06; O 2.39 -2.05 -1.11", "its_own_atoms'_wavenumbers_cm⁻¹": [708, 663, 491], "highest_filled_Kohn–Sham_level,_where_it's_over_the_valence_edge_and_lies_at_the_defect,_from_the_conduction_edge_eV": {"r²SCAN": -0.3, "HSE06": -1.25, "DD-PBE0": -2.12, "HISS": -1.98, "HSE06, relaxed": -1.3}, "formation_energy_eV": {"r²SCAN": 4.4, "HSE06": 4.22, "DD-PBE0": 3.86, "HISS": 4.07, "HSE06, relaxed": 4.18}, "of_which_the_images'_correction_in_r²SCAN_eV": 0.13, "to_add_for_a_free_energy_eV": {"against": "1 bar of N₂ and 0.2 bar of O₂", "100 °C": -0.05}}], "between_the_charges'_forms_in_r²SCAN_Å": {"+1 and 0": 1.8, "+1 and −1": 2.0, "0 and −1": 0.2}, "levels_from_the_conduction_edge_eV": {"(+1/−1)": {"r²SCAN": -0.46, "HSE06": -0.62, "DD-PBE0": -1.02, "HISS": -1.01, "HSE06, relaxed": -0.64}, "(+1/0)": {"r²SCAN": -0.62, "HSE06": -0.58, "DD-PBE0": -0.99, "HISS": -1.07, "HSE06, relaxed": -0.6}, "(0/−1)": {"r²SCAN": -0.29, "HSE06": -0.67, "DD-PBE0": -1.05, "HISS": -0.96, "HSE06, relaxed": -0.69}}, "those_levels_over_the_valence_edge_eV": {"(+1/−1)": {"r²SCAN": 0.7, "HSE06": 1.71, "DD-PBE0": 2.23, "HISS": 2.2, "HSE06, relaxed": 1.72}, "(+1/0)": {"r²SCAN": 0.54, "HSE06": 1.75, "DD-PBE0": 2.26, "HISS": 2.15, "HSE06, relaxed": 1.76}, "(0/−1)": {"r²SCAN": 0.87, "HSE06": 1.66, "DD-PBE0": 2.19, "HISS": 2.26, "HSE06, relaxed": 1.67}}, "correlation_energy_U,_the_second_electron's_level_less_the_first's_eV": {"r²SCAN": 0.33, "HSE06": -0.09, "DD-PBE0": -0.06, "HISS": 0.11, "HSE06, relaxed": -0.09}, "stablest_of_these_charges_at_the_conduction_edge,_before_any_hop": {"r²SCAN": "−1", "HSE06": "−1", "DD-PBE0": "−1", "HISS": "−1", "HSE06, relaxed": "−1"}, "those_methods_agree_on_it": true, "formation_energy_of_this_site's_bare_vacancy,_before_any_settling_elsewhere,_by_charge_eV": {"+2": {"r²SCAN": 3.7, "HSE06": 4.06, "DD-PBE0": 4.9, "HISS": 5.22, "HSE06, relaxed": 4.12}, "0": {"r²SCAN": 3.25, "HSE06": 3.08, "DD-PBE0": 3.15, "HISS": 3.6, "HSE06, relaxed": 3.08}}, "energy_of_filling_it_from_½N₂,_with_electrons_at_the_conduction_edge_eV": {"from charge 0 to −1": {"r²SCAN": 1.15, "HSE06": 1.13, "DD-PBE0": 0.71, "HISS": 0.47, "HSE06, relaxed": 1.11}, "from charge +2 to −1": {"r²SCAN": 0.7, "HSE06": 0.16, "DD-PBE0": -1.04, "HISS": -1.15, "HSE06, relaxed": 0.06}}, "notes": ["At charge −1, in r²SCAN, the highest filled level lies over the conduction edge or within 0.3 eV of it, so in a larger cell the band may take its electrons."], "note_on_the_runs": "A run of rough relaxations has up to four, with the time of all and the steps of the longest.", "run_times": ["rough r²SCAN relaxations of a search, in our DFT code, 32 runs (156 atoms): 56 to 1,331 s each on 4 vCPUs (AMD EPYC, Intel Xeon).", "relaxations with a learned potential, and not DFT, 2 runs (156 atoms): 3 to 5 s each on one shared H100.", "r²SCAN relaxation and single point, in our DFT code, 3 runs (156 atoms): 201 to 606 s each on 8 vCPUs (AMD EPYC, Intel Xeon).", "single points in HSE06, DD-PBE0, HISS, with the search for lower states, in our DFT code, 3 runs (156 atoms): 46 to 135 s each on one H100.", "HSE06 relaxation and single point, in our DFT code, 3 runs (156 atoms): 25 to 49 s each on one H100.", "r²SCAN force constants by finite differences, in our DFT code, 3 runs (156 atoms): 179 to 359 s each on 8 vCPUs (AMD EPYC).", "the molecule N₂ in each method, with its modes, in our DFT code (2 atoms): 216 s on 8 vCPUs (Intel Xeon).", "the molecule O₂ in each method, in our DFT code (2 atoms): 50 s on one H200.", "rough r²SCAN relaxations of a search, in our DFT code (156 atoms): 44 s on 8 vCPUs (AMD EPYC).", "r²SCAN relaxation and single point, in our DFT code (156 atoms): 14 s on one H200.", "single points in HSE06, DD-PBE0, HISS, with the search for lower states, in our DFT code (156 atoms): 47 s on one H200.", "HSE06 relaxation and single point, in our DFT code (156 atoms): 18 s on one H200.", "single points in r²SCAN, HSE06, DD-PBE0, HISS, with the search for lower states, in our DFT code (156 atoms): 105 s on one H200.", "single points in HSE06, with the search for lower states, in our DFT code (156 atoms): 33 s on one H200."]}